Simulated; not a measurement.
{"formula": "Ni4Sb", "space_group": "Imma", "property": "orbital make-up of the electronic states", "method": {"name": "r²SCAN, with Löwdin's projections of the states", "program": "our DFT code", "known_error": "In our tests on 61 crystals, our DFT code and VASP agreed within 0.05 eV on a centre and 1 point on a share nine times in ten, but another choice of orbitals often changes a share by 10 to 60% of itself, and typically moves a centre by 0.1 eV, or by 0.3 for an early metal's d and 0.7 for a metal's p."}, "notes": ["Our DFT code projects the states on free atoms' orbitals, made orthogonal by Löwdin's method, and our own script averages over energy, so counts and shares are approximate.", "A shell's centre is the mean energy of the middle 80% of its filled states, over all its element's atoms, and its marks are the means around their 10% and 90% points. Its count includes its share of the bonds, so a formally empty shell has one too.", "Energies are from the Fermi level, and states are counted down to −12 eV, or −17 for Sb 5s and Sb 5p. A shell may have gaps between its marks, so its centre is a mean and needn't be a level. Weight in a distant band can pull a mark far out, and the centre too.", "Densities of states are of both spins, and are converged to about 5%, except beside narrow peaks and in dips. Those at the Fermi level are averaged over about 0.1 eV, so beside a steep edge they take in its tail.", "The rest of the states lies in shells that aren't named, such as most elements' outer s, or in no orbital, as between the atoms. Most metals' empty p shells aren't projected on, so their neighbours' counts and shares take in part of that weight.", "These states are calculated without spin–orbit coupling, which would split Sb 5p."], "caution": "The crystal's structure or ground state is in some doubt; see the notes after the results.", "values": {"filled_shells": {"Ni 3d": {"electrons_per_atom": 8.9, "centre_eV": -2.05, "lower_mark_eV": -3.9, "upper_mark_eV": -0.7}, "Sb 5s": {"electrons_per_atom": 1.6, "centre_eV": -11.02, "lower_mark_eV": -12.6, "upper_mark_eV": -4.8}, "Sb 5p": {"electrons_per_atom": 3.6, "centre_eV": -5.34, "lower_mark_eV": -7.4, "upper_mark_eV": -2.2}}, "states_at_the_fermi_level_per_eV_per_atom": 0.94, "mean_states_per_eV_per_atom_in_ranges_from_the_fermi_level": {"−1.5 to 0 eV": 1.92, "−0.3 to 0 eV": 0.84, "0 to 0.3 eV": 0.83, "0 to 1.5 eV": 0.5}, "shares_at_the_fermi_level_percent": {"Ni 3d": 87, "Sb 5p": 6, "Sb 5s": 1, "the rest": 5}, "states_at_the_fermi_level_per_eV_per_atom_of_its_element": {"Ni 3d": 1.02, "Sb 5s": 0.042, "Sb 5p": 0.3}}, "structure": {"cell": {"a": 3.912, "b": 5.118, "c": 12.287}, "sites": [["Ni", "4a", 0, 0, 0], ["Ni", "4e", 0, 0.25, 0.3935], ["Ni", "8h", 0, 0.0186, 0.1968], ["Sb", "4e", 0, 0.25, 0.6097]], "relaxed_in": "r²SCAN", "starting_structure": "a calculated one from the Alexandria database"}, "ground_state": {"method": "r²SCAN", "program": "our DFT code", "energy_above_hull_meV_per_atom": 102, "magnetic_order": "ferromagnetic"}, "notes_on_the_results": {"notes": ["Within 1.5 eV of the Fermi level the density of states, per eV and atom and averaged over about 0.1 eV, is highest (3.14) at −1.40 eV. Within 1.5 eV of the Fermi level it is lowest (0.25) at the upper end of that range.", "The remaining notes are on the crystal's structure and ground state.", "DFT often gives a metal weak moments that the real one lacks, so this one's may not be real."]}, "run_times": {"this_property": ["Our DFT code, r²SCAN single point with density of states (10 atoms, 10×10×10 k-mesh, 18×18×18 k-mesh for the density of states, spin-polarised): 3.9 min on 16 vCPUs (Intel Xeon)."]}}